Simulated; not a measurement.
{"formula": "Sr3Cu2Sc2O5S2", "space_group": "I4/mmm", "property": "relaxed structure and ground state", "method": {"name": "revPBE+D3", "program": "dft", "in_general": "The crystal is relaxed with density functional theory in a plane-wave PAW code, using revPBE+D3, with spin. That is revPBE, a GGA functional, with the D3(BJ) correction for dispersion forces. DFT starts from a learned potential's guess (PET-MAD or PET-OMat) where that lies near the starting structure, and from the starting structure too where the guess goes far. A few collinear magnetic orders are tried wherever a moment survives, and the relaxation keeps the starting symmetry unless such an order lowers it. All this is at 0 K, for perfectly ordered crystals, without zero-point energy, spin–orbit coupling or a Hubbard U."}, "structure": {"cell": {"a": 4.061, "c": 25.441}, "sites": [["Sr", "2a", 0, 0, 0], ["Sr", "4e", 0, 0, 0.1467], ["Cu", "4d", 0, 0.5, 0.25], ["Sc", "4e", 0, 0, 0.4221], ["O", "2b", 0, 0, 0.5], ["O", "8g", 0, 0.5, 0.088], ["S", "4e", 0, 0, 0.3011]], "relaxed_in": "revPBE+D3", "starting_structure": "a measured one from the Crystallography Open Database", "before_relaxation": {"space_group": "I4/mmm", "cell": {"a": 4.076, "c": 25.985}, "sites": [["Sr", "2a", 0, 0, 0], ["Sr", "4e", 0, 0, 0.1431], ["Cu", "4d", 0, 0.5, 0.25], ["Sc", "4e", 0, 0, 0.427], ["O", "2b", 0, 0, 0.5], ["O", "8g", 0, 0.5, 0.087], ["S", "4e", 0, 0, 0.305]]}}, "values": {"volume_Å3_per_atom": 14.98, "density_g_per_cm3": 4.94, "formation_energy_eV_per_atom": -2.448, "band_gap_eV": 2.07, "least_direct_gap_eV": 2.07, "magnetic_order": "none"}, "measured": ["Measured at an unlisted temperature: a = 4.076 Å and c = 25.985 Å (Otzschi et al., Journal of Low Temperature Physics 117, 729, 1999; COD 1521707). The relaxed volume is 2.8% smaller. In the measured cell, the relaxed fractional coordinates put every atom within 0.13 Å of its measured place."], "notes_on_the_results": {"notes": ["Relaxed Sr₃Cu₂Sc₂O₅S₂: space group I4/mmm, 14 atoms in the primitive cell, 14.98 Å³ per atom, 4.94 g/cm³", "Neighbours: Sr1 has 12 O (4 at 2.87 and 8 at 3.02 Å) [SrO₁₂ cuboctahedron]. Sr2 has 4 O at 2.52 Å and 4 S at 3.16 Å. Cu has 4 S at 2.41 Å and 4 Cu at 2.87 Å [CuS₄ tetrahedron, angles 107 to 115°]. Sc has 5 O (1 at 1.98 and 4 at 2.05 Å) and 1 S at 3.08 Å. O1 has 2 Sc at 1.98 Å (180° apart) and 4 Sr at 2.87 Å. O2 has 2 Sc at 2.05 Å (166° apart) and 4 Sr (2 at 2.52 and 2 at 3.02 Å). S has 4 Cu at 2.41 Å, 1 Sc at 3.08 Å and 4 Sr at 3.16 Å. The shortest Sr–Cu distance is 3.32 Å, Sr–Sc 3.36 Å, Sr–Sr 3.73 Å and Sc–Sc 3.97 Å.", "Formation energy: −2.448 eV per atom, from fcc Sr (space group Fm-3m), fcc Cu (space group Fm-3m), hcp Sc (space group P6_3/mmc), O₂ molecules and orthorhombic S₈ (space group Fddd).", "Magnetism: no moments survive from a start with parallel spins.", "Band gap (revPBE+D3): 2.07 eV, direct, at Γ."]}, "run_times": {"this_calculation": ["revPBE+D3 single point, 2 runs (14 atoms): 9 s (49 k-points, spin-polarised) and 13 s (243 k-points) on 4 vCPUs (Intel Xeon).", "revPBE+D3 relaxation (14 atoms, 49 k-points, 7 steps): 12 s on 4 vCPUs (Intel Xeon).", "revPBE+D3 single point with band energies, 2 runs (14 atoms, 49 k-points): 7 s (bands at 3 k-points) and 12 s (bands at 44 k-points) on 4 vCPUs (Intel Xeon).", "s-dftd3, D3 dispersion energies at several volumes (14 atoms): 1 s on 4 vCPUs (Intel Xeon).", "Together these used 3.6 vCPU-minutes."]}}